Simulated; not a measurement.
{"title": "A matched pair for the selective deposition of B-doped Si or SiGe: BCl₃, with no inhibitor, on Cl-terminated Si and on SiO₂", "precursor": "BCl₃ [boron trichloride]", "series": ["Selective deposition: BCl₃ [boron trichloride], with no inhibitor, on two surfaces. The first is each member in turn, and the second is amorphous SiO₂ with 4.1 OH per nm²", "Selective deposition: each precursor, with no inhibitor, on two surfaces. The first is Si(100)-(2×1), with one Cl on each dimer atom, and the second is amorphous SiO₂ with 4.1 OH per nm²"], "method": "Plane-wave PAW DFT, on periodic slabs. Learned potentials quenched any glass and proposed the poses and paths, and r²SCAN+rVV10 refined the lowest, so it gives the structures, bond lengths and charges. The other functionals' energies are single points on those structures, with hybrids only where the slab has a gap. A lower pose or path may exist, and only a few sorts of first reaction were searched.", "known_errors": "Such calculations failed our test of whether they predict a measured selectivity. A kinetic rule, which we fixed beforehand, turned their energies into a call of growth on one surface, on the other, or with no selectivity. It was right for 22 of 50 published cases (44%), where always saying “no selectivity” is right for 25. Of the 25 selective cases it got 6 and had 3 backwards, and it called 9 of the other 25 selective. Where all the functionals agreed it was right for 19 of 38. On 24 further cases it got 11, as does that same guess. This tests the slabs, the energies and that rule together, and says nothing of any one energy's accuracy. The simpler comparisons of rates that are given here weren't tested themselves, and neither they nor the methods' agreement should be read as a forecast of whether or where a film grows. Each surface is one small, ideal patch, which is taken to stay as it is. A rate is that of the most reactive site that was found, however scarce, so a face with few such sites can seem as reactive as one with many. Steps, grain boundaries, dirt, later reactions, the precursor's decomposition in the gas and the growth of nuclei are left out, so a ratio of first steps' rates isn't a film's selectivity. This method's transition states missed our check against measurements: r²SCAN+rVV10 put 18 of 19, mostly of small molecules on silicon and metals, lower against the gas than experiments do, and was off by 0.38 eV on average (76% of their mean size, or 3.7 decades in a rate at 250 °C), and rev-vdW-DF2 by 0.30 eV (59%). A second check judged r²SCAN+rVV10's mean errors by pass marks that we fixed beforehand. Its measurements are mostly of small molecules, and its desorptions mostly of weakly bound ones, near 200 K. The 55 free-energy barriers to desorption from metals were 22% off, mostly too high, which passes, but is no better than guessing one value for all (rev-vdW-DF2 was 30% off, mostly too low, and misses). Without Au and Ag r²SCAN+rVV10's error is 32%, which would miss. The 31 on bare oxides and graphite were 18% off, which passes (rev-vdW-DF2 was 29% off, and misses). The 20 prefactors of desorption were 1.5 decades off, mostly too high, which only just passes, but is no better than guessing one value for all. The 16 free-energy barriers to a first reaction on metals were 26% off, mostly too low, which misses (rev-vdW-DF2 was 26% off, mostly too low, and misses). The 14 free-energy barriers to a layer's decomposition on metals were 51% off, mostly too high, which misses, and is no better than guessing one value for all (rev-vdW-DF2 was 50% off, and misses). The worst was four times too high, in a perfect layer that left its fragments no free site, and 3 more layers gave no value. The 10 chances that a precursor reacts at a collision were 4.2 decades off, too high in 8, which misses, and is no better than guessing one value for all (rev-vdW-DF2 was 4.0 decades off, too high in 8, and misses). About half of those references are our estimates from the dose that saturates a face, whereas the calculation is for its best site. The 12 chances that H₂ or CH₄ reacts at a collision with a metal were 1.6 decades off, too high in 12, which passes (rev-vdW-DF2 was 1.0 decades off, too high in 10, and passes). The 43 full layers' densities were 27% off, which misses. On metals the outcome was right for 42 of 43 molecules that react on heating, and 18 of 27 that leave whole, which misses. Another 5 of its slowest cases hadn't ended. No rate was checked for a precursor of Mo, Ru or Hf, on a native oxide, or for any precursor on a layer. The SiO₂ slab isn't in its lowest form. The values here count from the slab as it was prepared, unless they say otherwise.", "definitions": "Energies are electronic ones, in eV, with no zero-point term. A binding energy, a top and a reaction energy count from the surface and the molecule apart, and are negative where they lie lower. A reaction's top is its highest saddle, or what stands in for one, and its products may lie higher still. Its barrier is that top above the whole molecule's bound state, as it's given. No barrier was searched between that state and the gas or a path's start, so the desorption barrier is taken as the binding's size. A reaction's values are those of the site where its path was followed, and its product may lie lower at another. A table of the fastest reaction's rates takes each method's own fastest at each temperature. A star marks what is bound to the surface, and ·H a molecule or ligand that has taken up a hydrogen.", "rates": {"about": "Rates are by transition-state theory, from each named method's energies on r²SCAN+rVV10's structures, with a value for each temperature. The spread is the range of the methods' logarithms. rev-vdW-DF2 and optB88-vdW are close kin, so their agreement shows little. Gases are ideal, with their translation, rigid rotation, symmetry number and spin. Calculated vibrations are r²SCAN+rVV10's harmonic ones, of the whole molecule and of the surface's light atoms that it engages. A small imaginary one counts as real, and any under 50 cm⁻¹ is raised to that. Every site is taken to cover 0.2 nm², to match the calculated one, to ignore its neighbours and to trap each molecule that strikes it while it's empty. Desorption follows from that by detailed balance. “At once” marks a constant over kT/h, about 10¹³ s⁻¹, where this theory fails and no spread is given. A reaction's rate is how fast an unreacted site is converted for good, if that were its only reaction. A product can fall back until its by-product leaves, or until a further step uses it up, which is assumed to take a second. Only the time that a site spends unreacted is counted, so a rate can exceed that step's. The rate includes the wait for a molecule, so it can't exceed the collisions, and methods that all reach that limit may still differ on the barrier. Tunnelling, other conformers and a weakly bound molecule's free gliding are left out, so the spread isn't the whole error. These are single steps on an ideal face, and not rates of growth.", "celsius": [400, 500, 600], "pressures_Pa": {"precursor": 10}}, "surfaces": {"Cl-terminated Si": {"is": "Si(100)-(2×1), with one Cl on each dimer atom", "slab's_band_edges_from_the_vacuum_eV": {"r²SCAN+rVV10": {"highest_filled": -6.22, "lowest_empty": -4.71}, "HSE06-D3(BJ)": {"highest_filled": -6.55, "lowest_empty": -4.6}}}, "SiO₂": {"is": "amorphous SiO₂ with 4.1 OH per nm²", "note": "This is one patch of 1.5 nm² of one glass, whose sites differ from each other and from other patches'. It has strained small rings, and hollows about 5 Å deep.", "slab's_band_edges_from_the_vacuum_eV": {"r²SCAN+rVV10": {"highest_filled": -8.15, "lowest_empty": -1.93}, "HSE06-D3(BJ)": {"highest_filled": -9.09, "lowest_empty": -1.75}}}}, "precursor_on_the_clean_surfaces": {"Cl-terminated Si": {"cell": "1.18 nm², 80 atoms before the gas, 2×2 k-points and 510 eV", "whole_molecule": {"held_by": "no bond or hydrogen bond, going by distances", "shortest_distances_Å": {"its B to the face's Cl": 3.33}, "binding_energy_eV": {"r²SCAN+rVV10": -0.25, "rev-vdW-DF2": -0.23, "optB88-vdW": -0.34, "HSE06-D3(BJ)": -0.3, "ωB97M-V": -0.29, "spread": "0.11 eV (44%)"}, "vibrations": "calculated", "desorption": {"log10_rate_constant_per_second": {"r²SCAN+rVV10": ["at once", "at once", "at once"], "rev-vdW-DF2": ["at once", "at once", "at once"], "optB88-vdW": ["at once", "at once", "at once"], "HSE06-D3(BJ)": ["at once", "at once", "at once"], "ωB97M-V": ["at once", "at once", "at once"]}}}, "fastest_reaction_by_r²SCAN+rVV10_at_500_C": {"equation": "BCl₃ → BCl₂* + Cl*, opening one of the face's Si–Si bonds", "doubts": ["Some of these results are doubtful; see the notes after them."], "sort": "scission of its B–Cl bond", "lengths_at_its_top_Å": {"B–Cl, parting": 1.84, "Si–Si, parting": 2.96, "B–Si, forming": 2.18, "Cl–Si, forming": 2.79}, "barrier_eV": {"r²SCAN+rVV10": 2.94, "rev-vdW-DF2": 2.69, "optB88-vdW": 2.77, "HSE06-D3(BJ)": 3.01, "spread": "0.32 eV (11%)"}, "top_eV": {"r²SCAN+rVV10": 2.69, "rev-vdW-DF2": 2.46, "optB88-vdW": 2.43, "HSE06-D3(BJ)": 2.72, "spread": "0.29 eV (11%)"}, "reaction_energy_eV": {"r²SCAN+rVV10": 1.7, "rev-vdW-DF2": 1.62, "optB88-vdW": 1.5, "HSE06-D3(BJ)": 1.65, "spread": "0.20 eV (12%)"}, "vibrations": "calculated", "log10_prefactor_per_second_at_500_C": 10.7, "notes_on_the_results": {"doubts": ["By r²SCAN+rVV10 at 500 °C its product mostly falls back, so its rate rests on the assumed further step, and would be higher if that is quicker."]}}, "log10_rate_of_the_fastest_reaction_per_site_per_second": {"r²SCAN+rVV10": [-25.5, -23.8, -22.4], "rev-vdW-DF2": [-24.9, -23.2, -21.9], "optB88-vdW": [-24.0, -22.4, -21.2], "HSE06-D3(BJ)": [-25.2, -23.5, -22.1], "spread": [1.5, 1.4, 1.2]}}, "SiO₂": {"cell": "1.45 nm², 101 atoms before the gas, 1×1 k-points and 540 eV", "whole_molecule": {"held_by": "1 bond between its B and the face's O and 3 hydrogen bonds between its Cl and the face's H", "shortest_distances_Å": {"its B to the face's O": 1.53, "its Cl to the face's H": 2.31}, "its_most_stretched_bond": "B–Cl, by 9%", "bader_charge_of_the_bound_molecule_e": 0.01, "binding_energy_eV": {"r²SCAN+rVV10": -0.84, "rev-vdW-DF2": -0.71, "optB88-vdW": -0.78, "HSE06-D3(BJ)": -0.87, "ωB97M-V": -0.8, "spread": "0.16 eV (19%)"}, "vibrations": "calculated", "desorption": {"log10_prefactor_per_second_at_500_C": 16.9, "log10_rate_constant_per_second": {"r²SCAN+rVV10": [11.4, 12.1, 12.7], "rev-vdW-DF2": [12.3, 12.9, "at once"], "optB88-vdW": [11.9, 12.5, 13.0], "HSE06-D3(BJ)": [11.2, 11.9, 12.5], "ωB97M-V": [11.7, 12.4, 12.9], "spread": [1.1, 1.0, null]}}}, "fastest_reaction_by_r²SCAN+rVV10_at_500_C": {"equation": "O–H* + BCl₃ → O–BCl₂* + HCl", "sort": "exchange of its Cl with the face's O–H", "lengths_at_its_top_Å": {"O–H, parting": 1.05, "H–Cl, forming": 1.82, "B–O, forming": 1.42}, "barrier_eV": {"r²SCAN+rVV10": 0.3, "rev-vdW-DF2": 0.3, "optB88-vdW": 0.29, "HSE06-D3(BJ)": 0.38, "ωB97M-V": 0.37, "spread": "0.09 eV (30%)"}, "top_eV": {"r²SCAN+rVV10": -0.54, "rev-vdW-DF2": -0.41, "optB88-vdW": -0.49, "HSE06-D3(BJ)": -0.49, "ωB97M-V": -0.43, "spread": "0.13 eV (24%)"}, "reaction_energy_with_the_by_product_in_the_gas_eV": {"r²SCAN+rVV10": -0.47, "rev-vdW-DF2": -0.42, "optB88-vdW": -0.5, "HSE06-D3(BJ)": -0.47, "ωB97M-V": -0.54, "spread": "0.12 eV (26%)"}, "the_same_with_the_product_settled_to_a_lower_form_which_the_rates_do_not_use_eV": {"r²SCAN+rVV10": -0.63, "rev-vdW-DF2": -0.52, "optB88-vdW": -0.6, "HSE06-D3(BJ)": -0.65, "ωB97M-V": -0.71, "spread": "0.19 eV (30%)"}, "desorption_barrier_of_the_by_product_eV": {"r²SCAN+rVV10": 0.4, "rev-vdW-DF2": 0.33, "optB88-vdW": 0.38, "HSE06-D3(BJ)": 0.36, "ωB97M-V": 0.32, "spread": "0.08 eV (20%)"}, "vibrations": "calculated", "log10_prefactor_per_second_at_500_C": 13.0}, "log10_rate_of_the_fastest_reaction_per_site_per_second": {"r²SCAN+rVV10": [3.8, 3.4, 3.0], "rev-vdW-DF2": [2.9, 2.6, 2.3], "optB88-vdW": [3.5, 3.1, 2.8], "HSE06-D3(BJ)": [3.5, 3.1, 2.8], "ωB97M-V": [3.1, 2.7, 2.4], "spread": [0.9, 0.8, 0.7]}}}, "comparison": {"about": "These are calculated steps on ideal slabs, and no forecast of whether or where a film grows, even where the methods agree. A rule that we built on such steps called 22 of 50 published cases of selective deposition rightly (44%), where always saying “no selectivity” gets 25. What follows comes from the same states as the rates above. The precursor's uptake is how often an empty site gains it for at least a second. Where the bound molecule stays that long, every collision is assumed to count, less any that a calculated saddle before that state turns back. Otherwise it's the collisions times the chance of its likeliest reaction that leaves its central atom there. It has a range where a product can fall back or carry that atom off, or where the whole molecule, if it ignored its neighbours, would fill most sites but leaves within a second, as the further step that uses that state up takes a second or no time. Where r²SCAN+rVV10 has a by-product leave within that second, its calculated exit is the further step, and gives no range.", "log10_of_the_precursor's_uptake_on_Cl-terminated Si_over_that_on_SiO₂": {"r²SCAN+rVV10": ["-29.3 to -24.9", "-27.1 to -21.8", "-25.4 to -19.4"], "rev-vdW-DF2": ["-27.8 to -22.4", "-25.8 to -19.5", "-24.2 to -17.3"], "optB88-vdW": ["-27.5 to -22.6", "-25.5 to -19.8", "-24.0 to -17.6"], "HSE06-D3(BJ)": ["-28.7 to -24.8", "-26.6 to -21.7", "-24.9 to -19.3"], "spread": [2.5, 2.3, 2.1]}, "at_500_C": "By r²SCAN+rVV10, on Cl-terminated Si the precursor is taken up by reacting (BCl₃ → BCl₂* + Cl*, opening one of the face's Si–Si bonds), at under 10^-10 s⁻¹. On SiO₂ the precursor is taken up by reacting (O–H* + BCl₃ → O–BCl₂* + HCl), at about 10^3 s⁻¹. Its calculated uptake is at least tenfold faster on SiO₂ by all 4 methods."}}